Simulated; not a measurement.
{"formula": "Y4MnGa12", "space_group": "Im-3m", "property": "electric field gradients and quadrupole couplings", "method": {"name": "r²SCAN", "program": "dft", "known_error": "In our tests on 74 crystals, none a known magnet or with a U, 83 quadrupole couplings lay typically 10% from the measured ones, but small ones can be far off, and in four salts with nearly degenerate d orbitals Fe's Mössbauer splittings were mostly 1.6 to 3 times too large."}, "notes": ["The gradients are for atoms at rest. Vzz is the tensor's principal value of largest size. A coupling is the size of eQVzz/h, for the isotope's tabulated quadrupole moment Q (Stone, IAEA, INDC(NDS)-0833, 2021). A site's number counts its element's sites in the structure's order.", "The gradients are those of the magnetic state, whose order, uneven filling of the orbitals or slight distortion can give a site a gradient or an asymmetry that the structure's symmetry forbids. Where it makes a site's atoms differ, the largest is given. An NQR line leaves out the hyperfine field of that order, which would split it.", "The remaining notes are on the crystal's structure and ground state.", "A non-collinear magnetic order, of which none was calculated, may be lower.", "r²SCAN can give a metal moments that are too large, or that the real one lacks, and can choose the wrong order."], "caution": "Some of these results are doubtful; see the notes after them.", "structure": {"cell": {"a": 8.576}, "sites": [["Y", "8c", 0.25, 0.25, 0.25], ["Mn", "2a", 0, 0, 0], ["Ga", "12d", 0.25, 0, 0.5], ["Ga", "12e", 0.2927, 0, 0]], "relaxed_in": "r²SCAN", "starting_structure": "a calculated one from the Alexandria database"}, "values": {"sites": {"Y": {"Vzz_1e21_V_per_m2": 2.61, "asymmetry": 0.0}, "Mn": {"Vzz_1e21_V_per_m2": 0.0}, "Ga1": {"Vzz_1e21_V_per_m2": 6.34, "asymmetry": 0.0, "Vzz_axis": "along ⟨100⟩", "isotope": "69Ga", "quadrupole_coupling_size_MHz": 26.2, "highest_NQR_line_MHz": 13.1}, "Ga2": {"Vzz_1e21_V_per_m2": -1.24, "asymmetry": 0.0, "Vzz_axis": "along ⟨100⟩ (towards a neighbouring Mn)", "isotope": "69Ga", "quadrupole_coupling_size_MHz": 5.12, "highest_NQR_line_MHz": 2.56}}}, "ground_state": {"method": "r²SCAN", "program": "dft", "energy_above_hull_meV_per_atom": 18, "magnetic_order": "ferromagnetic"}, "notes_on_the_results": {"notes": ["By Löwdin's projections, Ga1's p orbital along the axis of Vzz holds 0.58 electrons, and the two across it 0.74 each on average; Ga2's p orbital along the axis of Vzz holds 0.73 electrons, and the two across it 0.73 each on average. These counts move charge from anions to cations, so they compare only between sites with like neighbours, and to about 0.03 electron. In our tests an imbalance of under 0.2 electron followed the gradient poorly.", "At Y, a coarser mesh of k-points may change the gradient by up to a quarter, or by 0.04 × 10²¹ V/m² where it is small."]}, "run_times": {"this_property": ["r²SCAN single point with electric field gradients, 2 runs (17 atoms, spin-polarised): 19 s (7×7×7 k-mesh) and 31 s (9×9×9 k-mesh) on 16 vCPUs (AMD EPYC).", "r²SCAN single point (17 atoms, 256 k-points, spin-polarised): 26 s on 16 vCPUs (AMD EPYC).", "Together these used 20 vCPU-minutes."]}}